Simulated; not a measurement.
{"title": "On β-ZrF₄(100), SiCl₂(CH₃)₂ hands one Cl to one Zr atom, and leaves with one of the surface's halogen atoms", "sort": "barrier of a ligand exchange", "process": "A model of a step in thermal atomic layer etching. Materials and reagents are varied systematically, so this pair needn't be a known or workable etch.", "equation": "F* + SiCl₂(CH₃)₂ → Cl* + SiFCl(CH₃)₂", "notation": "A star marks what is bound to the surface. Each gas is the one written molecule, though some would condense or form dimers, as those of Al and Ga do strongly.", "surface": "β-ZrF₄(100). The reacting atom is one of the top Zr atoms, chosen for its low coordination. It starts with 6 F as neighbours, of which 1 F is terminal. Only paths that hand the ligand to that atom were searched.", "series": [{"series": "On fluorides and fluorinated surfaces, SiCl₂(CH₃)₂ hands one Cl to a metal atom, and leaves with one of the surface's halogen atoms", "what_changes": "the surface", "here": "β-ZrF₄(100)"}, {"series": "On surfaces of ZrF₄, SiCl₂(CH₃)₂ hands one Cl to a metal atom, and leaves with one of the surface's halogen atoms", "what_changes": "the face or the site", "here": "β-ZrF₄(100)"}, {"series": "On β-ZrF₄(100), a reagent hands one Cl to one Zr atom, and leaves with one of the surface's halogen atoms", "what_changes": "the reagent", "here": "SiCl₂(CH₃)₂"}, {"series": "On β-ZrF₄(100), a compound of Si hands one Cl to one Zr atom, and leaves with one of the surface's halogen atoms", "what_changes": "the ligands that stay", "here": "SiCl₂(CH₃)₂"}], "method": {"slab": "The slab was cut from the crystal, at r²SCAN+rVV10's lattice, as a stoichiometric and nonpolar one whose ending the learned potential PET-MAD chose. Both its sides were relaxed in r²SCAN+rVV10 before its lowest atoms were held. For this record DFT relaxed all but the 54 held atoms of the slab's 160 (Zr₃₂F₁₂₈), in a periodic cell of 12.59 by 12.59 Å at 75° (1.54 nm²) that is 32.5 Å high.", "dft": "Plane-wave PAW DFT, with a cutoff of 570 eV (around which the plane waves fade out), the Γ point alone, Gaussian smearing of 0.02 eV and a dipole correction. Each gas is one molecule in a box, at the same cutoff. Structures were converged on r²SCAN+rVV10's own forces, to 0.03 eV/Å unless a doubt says otherwise, by our optimiser, in which a learned potential only chooses the next point. Each energy is then a single point with a search for lower electronic states, magnetic ones included. The values in HSE06-D3(BJ), rev-vdW-DF2, RPBE and ωB97M-V are such single points on r²SCAN+rVV10's structures, and not those methods' own minima or saddles. RPBE has no dispersion term, so can put a state that dispersion binds, as it does a large adsorbed molecule, far too high.", "search": "Paths were searched with the potential PET-MAD (PET-MAD-S 1.6, learned from r²SCAN without spin), with D3(BJ) added. From 30 choices of reacting atoms it relaxed 224 poses with the bonds half made, tried to climb from 43 of them to saddles, and drove the bonds from 20 other starts, and found 25 paths, repeats included. The choices were of these sorts: Si goes to a terminal F of the same Zr atom; Si goes to a terminal F that isn't bonded to that Zr atom; Si goes to a bridging F of the same Zr atom; Si goes to a bridging F that isn't bonded to that Zr atom. 7 of the lowest paths were then tried in the DFT run that gave the path that was first chosen. Each saddle has a negative curvature in DFT, and was followed down on both sides. A lower path, or another reaction altogether, may exist. Any barrier between the gas and the path's start wasn't searched for in DFT. Where a path's products lie above its saddle, it was ranked mostly by their energy in the potential. The potential also searched for deeper bound states, from about 30 starts in which the ligand had already passed. DFT relaxed the adsorbed complex from a given start, which was a minimum of the path that was first chosen.", "zero_point_terms": "They are harmonic, from the vibrations of 20 atoms at and around the reacting bonds, with all the others held.", "warnings": "The optimiser's points go through the program's interface for dynamics, which can warn of a trajectory's energy whenever the search jumps to an unrelated structure. A real change of electronic state at a given structure shows against its single point, and is then listed as a doubt."}, "known_errors": ["This sort missed our check against the temperatures at which chlorosilanes begin to exchange Cl for F on fluoride powders, which tests only an order. Over 14 cases, the path's highest point over the free reagent in r²SCAN+rVV10 put 16 of 22 like pairs (73%) in the measured order, where the mark was 75% and chance gives 50%. No other reagent or sort of surface was tested. Si(CH₃)₄, which doesn't react, lay above SiCl₄ on 5 of the 5 fluorides that have both values, where the mark was 5 of 6. No single step's measured barrier was found.", "A search with twice the effort and another seed led DFT to a highest saddle or a product over 0.1 eV lower in 8 of 28 repeated cases (by up to 1.19 eV), and to another sort of outcome in 3. On bare oxides alone, it found a lower one in 4 of 7. A finer k-mesh changed 14 cases' energies by 0.003 eV on average (0.4% of their mean size), and by at most 0.01.", "Molecules and crystals passed our check of the changes between like cases, against measured or tabulated enthalpies, which include the vibrations that these energies lack. r²SCAN+rVV10's mean errors, with their shares of the enthalpies' mean size, were 0.17 eV (5%) for 19 sublimations of halides, 0.10 eV (9%) for 13 gaseous dimers and adducts, 0.31 eV (33%) for 9 gas reactions that each exchange two to four F for Cl (half of it from InF₃ alone) and 0.33 eV (35%) for 4 reactions that form gaseous acetylacetonates. In the first two groups its values mostly lie above the enthalpies. On r²SCAN+rVV10's structures the four shares were 4, 8, 50 and 52% in HSE06-D3(BJ); 11, 10, 39 and 46% in rev-vdW-DF2; 43, 42, 41 and 53% in RPBE; 4, 5, 35 and 24% in ωB97M-V.", "Energies are electronic ones, extrapolated to no smearing, with no zero-point, thermal or entropy terms and no spin–orbit coupling. They hold for this slab and coverage, and the slab's size wasn't varied for this case."], "doubts": ["Some of these results are doubtful; see the notes after them."], "reacting_bonds": {"site_and_mechanism": "Si goes to a terminal F that isn't bonded to that Zr atom", "bonds_to_form": ["Cl163–Zr25", "Si161–F142"], "bonds_to_break": ["Si161–Cl163"], "bonds_free_to_break_or_stay": ["F142–Zr21"]}, "outcome": "One saddle was found on the path. The step's largest rise is from the path's end to the products apart. ", "values": [{"quantity": "barrier", "definition": "The energy of the saddle less that of the adsorbed complex. The path itself starts 0.17 eV above the latter, and no barrier between those two was calculated.", "eV": {"r²SCAN+rVV10": 0.94, "HSE06-D3(BJ)": 0.98, "rev-vdW-DF2": 0.95, "RPBE": 1.16, "ωB97M-V": 0.95}, "agreement": "The slab's 4 methods with dispersion span 0.04 eV, or 4% of r²SCAN+rVV10's value.", "zero_point_term_to_add_eV": {"r²SCAN+rVV10": 0.0}}, {"quantity": "saddle's energy from the gas", "definition": "The energy of the saddle less that of the reactants apart. It's negative where the saddle lies below the gas's level.", "eV": {"r²SCAN+rVV10": 0.05, "HSE06-D3(BJ)": 0.12, "rev-vdW-DF2": 0.28, "RPBE": 1.57, "ωB97M-V": 0.04}, "agreement": "The slab's 4 methods with dispersion agree on the sign, and span 0.24 eV. RPBE, without dispersion, has the same sign as r²SCAN+rVV10.", "zero_point_term_to_add_eV": {"r²SCAN+rVV10": 0.03}}, {"quantity": "reverse barrier", "definition": "The energy of the saddle less that of the path's end.", "eV": {"r²SCAN+rVV10": 1.04, "HSE06-D3(BJ)": 1.04, "rev-vdW-DF2": 0.97, "RPBE": 1.2, "ωB97M-V": 1.03}, "agreement": "The slab's 4 methods with dispersion span 0.07 eV, or 7% of r²SCAN+rVV10's value.", "zero_point_term_to_add_eV": {"r²SCAN+rVV10": -0.01}}, {"quantity": "largest rise", "definition": "Each method's own largest rise from one state to a later one, between the reactants and the products, among the states that it calculated. In r²SCAN+rVV10 it's from the path's end to the products apart.", "eV": {"r²SCAN+rVV10": 1.1, "HSE06-D3(BJ)": 1.05, "rev-vdW-DF2": 0.95, "RPBE": 1.57, "ωB97M-V": 1.15}, "agreement": "The slab's 4 methods with dispersion span 0.20 eV, or 18% of r²SCAN+rVV10's value.", "zero_point_term_to_add_eV": {"r²SCAN+rVV10": -0.04}}, {"quantity": "adsorption energy", "definition": "The energy of the adsorbed complex less that of the reactants apart. It's negative where the gas binds, before it reacts. Only places near the reacting sites were searched.", "eV": {"r²SCAN+rVV10": -0.89, "HSE06-D3(BJ)": -0.85, "rev-vdW-DF2": -0.67, "RPBE": 0.42, "ωB97M-V": -0.91}, "agreement": "The slab's 4 methods with dispersion agree on the sign, and span 0.24 eV, or 27% of r²SCAN+rVV10's value. RPBE, without dispersion, has the opposite sign to r²SCAN+rVV10.", "zero_point_term_to_add_eV": {"r²SCAN+rVV10": 0.03}}, {"quantity": "reaction energy", "definition": "The energy of the products apart less that of the reactants apart. It's negative where the step releases energy. The surface after was relaxed from this path's end, and may not be in its lowest form.", "eV": {"r²SCAN+rVV10": 0.11, "HSE06-D3(BJ)": 0.14, "rev-vdW-DF2": 0.2, "RPBE": 0.37, "ωB97M-V": 0.15}, "agreement": "The slab's 4 methods with dispersion agree on the sign, and span 0.09 eV, or 82% of r²SCAN+rVV10's value. RPBE, without dispersion, has the same sign as r²SCAN+rVV10.", "zero_point_term_to_add_eV": {"r²SCAN+rVV10": 0.01}}, {"quantity": "reaction energy before anything leaves", "definition": "The energy of the path's end less that of the reactants apart.", "eV": {"r²SCAN+rVV10": -0.99, "HSE06-D3(BJ)": -0.92, "rev-vdW-DF2": -0.69, "RPBE": 0.37, "ωB97M-V": -1.0}, "agreement": "The slab's 4 methods with dispersion agree on the sign, and span 0.31 eV, or 31% of r²SCAN+rVV10's value. RPBE, without dispersion, has the opposite sign to r²SCAN+rVV10.", "zero_point_term_to_add_eV": {"r²SCAN+rVV10": 0.05}}, {"quantity": "desorption energy of what leaves", "definition": "The energy of the products apart less that of the path's end. It includes the surface's relaxation afterwards, and no barrier to it was searched for.", "eV": {"r²SCAN+rVV10": 1.1, "HSE06-D3(BJ)": 1.05, "rev-vdW-DF2": 0.88, "RPBE": -0.01, "ωB97M-V": 1.15}, "agreement": "The slab's 4 methods with dispersion agree on the sign, and span 0.27 eV, or 25% of r²SCAN+rVV10's value.", "zero_point_term_to_add_eV": {"r²SCAN+rVV10": -0.04}}, {"quantity": "reaction energy once the surface has settled", "definition": "The same equation's energy, with the surface after in the lowest form that a separate search found for the ligand on that atom. It was relaxed by DFT, at a cutoff of 570 eV throughout, and no path to it was calculated. This record's doubts don't cover that form.", "eV": {"r²SCAN+rVV10": -0.22, "rev-vdW-DF2": -0.15, "RPBE": -0.03, "HSE06-D3(BJ)": -0.2, "ωB97M-V": -0.18}, "agreement": "The slab's 4 methods with dispersion agree on the sign, and span 0.07 eV, or 32% of r²SCAN+rVV10's value."}], "rate_constants": {"about": "log₁₀ of rates in s⁻¹ over one saddle at one site, by harmonic transition-state theory. Each takes its method's energies, and r²SCAN+rVV10's quantum vibrations of the atoms that the zero-point terms cover, with those under 50 cm⁻¹ raised to that. The spread is that of the methods with dispersion. It isn't the whole error, since tunnelling, other paths, anharmonic motion and the other atoms' entropy are left out. None is given where a barrier is too low for the theory, or from a molecule that the method binds by under 3kT. They haven't been checked against measurements, and aren't rates of growth or etching.", "tables": [{"of": "From the gas over the saddle. It's for a free site and an ideal gas at 1 Torr, and holds while adsorbed molecules mostly desorb again. None is given where they would mostly fill the site.", "rates": [{"celsius": 150, "log10_per_second": {"r²SCAN+rVV10": -1.8, "HSE06-D3(BJ)": -2.7, "rev-vdW-DF2": -4.5, "RPBE": -20.0, "ωB97M-V": -1.7}, "spread_in_decades": 2.8}, {"celsius": 250, "log10_per_second": {"r²SCAN+rVV10": -1.5, "HSE06-D3(BJ)": -2.2, "rev-vdW-DF2": -3.7, "RPBE": -16.2, "ωB97M-V": -1.4}, "spread_in_decades": 2.3}, {"celsius": 350, "log10_per_second": {"r²SCAN+rVV10": -1.3, "HSE06-D3(BJ)": -1.9, "rev-vdW-DF2": -3.2, "RPBE": -13.6, "ωB97M-V": -1.2}, "spread_in_decades": 2.0}]}, {"of": "From the adsorbed complex over the saddle. The molecule can desorb instead, so this doesn't rank gases by how readily they react. Another stretch of the step rises by more than this barrier, so the whole step can be slower.", "rates": [{"celsius": 150, "log10_per_second": {"r²SCAN+rVV10": 0.7, "HSE06-D3(BJ)": 0.2, "rev-vdW-DF2": 0.6, "RPBE": null, "ωB97M-V": 0.6}, "spread_in_decades": 0.5}, {"celsius": 250, "log10_per_second": {"r²SCAN+rVV10": 2.8, "HSE06-D3(BJ)": 2.5, "rev-vdW-DF2": 2.8, "RPBE": null, "ωB97M-V": 2.7}, "spread_in_decades": 0.3}, {"celsius": 350, "log10_per_second": {"r²SCAN+rVV10": 4.3, "HSE06-D3(BJ)": 4.0, "rev-vdW-DF2": 4.2, "RPBE": null, "ωB97M-V": 4.2}, "spread_in_decades": 0.3}]}, {"of": "Backwards from the path's end over the saddle. The molecule can desorb instead, so this doesn't rank gases by how readily they react.", "rates": [{"celsius": 150, "log10_per_second": {"r²SCAN+rVV10": -0.2, "HSE06-D3(BJ)": -0.2, "rev-vdW-DF2": 0.7, "RPBE": null, "ωB97M-V": -0.1}, "spread_in_decades": 0.9}, {"celsius": 250, "log10_per_second": {"r²SCAN+rVV10": 2.2, "HSE06-D3(BJ)": 2.2, "rev-vdW-DF2": 2.9, "RPBE": null, "ωB97M-V": 2.2}, "spread_in_decades": 0.7}, {"celsius": 350, "log10_per_second": {"r²SCAN+rVV10": 3.8, "HSE06-D3(BJ)": 3.8, "rev-vdW-DF2": 4.3, "RPBE": null, "ωB97M-V": 3.8}, "spread_in_decades": 0.5}]}]}, "states": {"about": "All of these are r²SCAN+rVV10's, unless a key names another method. An atom's number is its place in the cell, and a bonded neighbour is any atom within about 1.3 times the sum of the covalent radii, which at a saddle can be a mere contact. Energies count from the surface before the step, with any arriving gas far away. An imaginary wavenumber is from DFT's curvature along a direction that the optimiser's model gave, so its size is a lower limit. A slab's gap and edges are those of the whole thin slab at its k-points, surface states and underside included, so they aren't the material's own. Where a molecule has no bound empty level, its LUMO is a state of its box. The dipole is the whole cell's, and is positive where its positive end is on top.", "in_order": [{"state": "the surface before the step", "is": "a minimum", "lengths_Å": {"F142–Zr21": 1.91}, "bonded_neighbours_Å": {"Zr21": "F141 1.88, F142 1.91, F114 2.12, F111 2.14, F127 2.17, F110 2.21, F128 2.25", "Zr25": "F143 1.87, F133 2.02, F110 2.03, F119 2.04, F124 2.05, F116 2.12", "F142": "Zr21 1.91"}, "bader_charges_e": {"Zr21": 2.87, "Zr25": 2.88, "F142": -0.69}, "gap_eV": {"r²SCAN+rVV10": 5.56, "HSE06-D3(BJ)": 7.06}, "band_edges_from_the_vacuum_eV": {"r²SCAN+rVV10": {"highest_filled": -10.82, "lowest_empty": -5.26}, "HSE06-D3(BJ)": {"highest_filled": -11.98, "lowest_empty": -4.92}}, "dipole_e_Å": 0.01}, {"state": "the arriving gas", "is": "a molecule of SiC₂H₆Cl₂", "lengths_Å": {"Si161–Cl163": 2.06}, "bonded_neighbours_Å": {"Si161": "C164 1.85, C168 1.85, Cl162 2.06, Cl163 2.06", "Cl163": "Si161 2.06"}, "bader_charges_e": {"Si161": 2.97, "Cl163": -0.79}, "homo_lumo_gap_eV": {"r²SCAN+rVV10": 7.34, "HSE06-D3(BJ)": 7.61}}, {"state": "the adsorbed complex", "is": "a minimum off the path, the lowest that was found with the gas whole, which may lie at another site", "energy_eV": -0.89, "lengths_Å": {"Si161–Cl163": 2.04, "Cl162–Zr25": 2.83, "Cl162–Zr32": 3.76}, "bonded_neighbours_Å": {"Zr25": "F143 1.88, F119 2.06, F133 2.06, F110 2.07, F124 2.09, F116 2.09, Cl162 2.83", "Zr32": "F150 1.89, F111 2.07, F135 2.08, F138 2.08, F115 2.10, F140 2.14, F137 2.19", "Si161": "C168 1.83, C164 1.84, Cl163 2.04, Cl162 2.15", "Cl162": "Si161 2.15, Zr25 2.83", "Cl163": "Si161 2.04"}, "bader_charges_e": {"Zr25": 2.87, "Zr32": 2.9, "Si161": 2.94, "Cl162": -0.75, "Cl163": -0.77, "sum over the atoms from the gas": 0.11}, "gap_eV": {"r²SCAN+rVV10": 3.61, "HSE06-D3(BJ)": 4.6}, "dipole_e_Å": 0.65, "other_bonds_since_the_reactants": "Zr25–Cl162 formed"}, {"state": "the path's start", "is": "a minimum", "energy_eV": -0.72, "lengths_Å": {"Cl163–Zr25": 2.75, "Si161–F142": 3.77, "Si161–Cl163": 2.16, "F142–Zr21": 1.92}}, {"state": "the saddle", "is": "a saddle", "energy_eV": 0.05, "lengths_Å": {"Cl163–Zr25": 2.66, "Si161–F142": 2.25, "Si161–Cl163": 2.38, "F142–Zr21": 1.99}, "angles_deg": {"Si161–Cl163–Zr25": 122, "Cl163–Si161–F142": 72, "Zr21–F142–Si161": 146}, "imaginary_wavenumber_per_cm": 138, "bonded_neighbours_Å": {"Zr21": "F141 1.89, F142 1.99, F114 2.10, F111 2.10, F110 2.11, F127 2.14, F128 2.22", "Zr25": "F143 1.89, F119 2.06, F110 2.08, F116 2.08, F133 2.09, F124 2.15, Cl163 2.66", "F142": "Zr21 1.99, Si161 2.25", "Si161": "C164 1.84, C168 1.85, Cl162 2.07, Cl163 2.38, F142 2.25", "Cl163": "Si161 2.38, Zr25 2.66"}, "bader_charges_e": {"Zr21": 2.89, "Zr25": 2.85, "F142": -0.76, "Si161": 2.88, "Cl163": -0.69}, "gap_eV": {"r²SCAN+rVV10": 3.34, "HSE06-D3(BJ)": 4.34}, "dipole_e_Å": 0.56}, {"state": "the path's end", "is": "a minimum", "energy_eV": -0.99, "lengths_Å": {"Cl163–Zr25": 2.38, "Si161–F142": 1.69, "Si161–Cl163": 3.8, "F142–Zr21": 2.27}, "bonded_neighbours_Å": {"Zr21": "F141 1.89, F110 2.02, F111 2.05, F114 2.07, F127 2.11, F128 2.17, F142 2.27", "Zr25": "F143 1.91, F133 2.11, F116 2.11, F119 2.15, F124 2.17, F110 2.18, Cl163 2.38", "F142": "Si161 1.69, Zr21 2.27", "Si161": "F142 1.69, C168 1.83, C164 1.83, Cl162 2.04", "Cl163": "Zr25 2.38"}, "bader_charges_e": {"Zr21": 2.9, "Zr25": 2.81, "F142": -0.86, "Si161": 3.04, "Cl163": -0.63}, "gap_eV": {"r²SCAN+rVV10": 3.71, "HSE06-D3(BJ)": 4.72}, "dipole_e_Å": 0.65}, {"state": "the surface after the step", "is": "a minimum", "lengths_Å": {"Cl163–Zr25": 2.34}, "bonded_neighbours_Å": {"Zr21": "F141 1.88, F110 1.98, F111 2.01, F114 2.05, F128 2.11, F127 2.12", "Zr25": "F143 1.91, F133 2.09, F124 2.13, F119 2.17, F116 2.17, F110 2.32, Cl163 2.34", "Cl163": "Zr25 2.34"}, "bader_charges_e": {"Zr21": 2.88, "Zr25": 2.79, "Cl163": -0.58}, "gap_eV": {"r²SCAN+rVV10": 3.59, "HSE06-D3(BJ)": 4.62}, "band_edges_from_the_vacuum_eV": {"r²SCAN+rVV10": {"highest_filled": -8.87, "lowest_empty": -5.27}, "HSE06-D3(BJ)": {"highest_filled": -9.54, "lowest_empty": -4.93}}, "dipole_e_Å": 0.0}, {"state": "the leaving gas", "is": "a molecule of SiC₂H₆ClF", "lengths_Å": {"Si161–F142": 1.6}, "bonded_neighbours_Å": {"F142": "Si161 1.60", "Si161": "F142 1.60, C164 1.84, C168 1.84, Cl162 2.06"}, "bader_charges_e": {"F142": -0.87, "Si161": 3.08}, "homo_lumo_gap_eV": {"r²SCAN+rVV10": 7.41, "HSE06-D3(BJ)": 7.7}}]}, "structures": {"about": "Positions in Å of the reacting groups and the atoms that hold them, with the vacuum along +z. The minima and saddles are r²SCAN+rVV10's. The slab is periodic in its plane, so two bonded atoms may be printed a cell apart.", "the path's start": "Zr21 6.02 9.58 17.94; Zr25 2.58 11.83 17.96; F110 4.47 11.02 18.19; F111 6.72 11.47 17.17; F114 7.42 9.15 16.43; F116 3.48 12.88 16.41; F119 0.64 11.66 17.35; F124 2.64 10.41 16.39; F127 4.84 9.25 16.15; F128 7.13 7.68 18.45; F133 1.85 13.75 18.16; F141 6.84 10.15 19.54; F142 4.69 8.40 18.64; F143 2.76 12.09 19.83; Si161 2.04 9.32 21.17; Cl162 1.54 7.38 21.55; Cl163 1.83 9.41 19.03; C164 3.81 9.61 21.58; H165 4.14 10.59 21.24; H166 3.94 9.55 22.66; H167 4.44 8.84 21.11; C168 0.78 10.47 21.85; H169 -0.20 10.24 21.44; H170 0.74 10.38 22.93; H171 1.03 11.50 21.59", "the saddle": "Zr21 6.04 9.66 17.92; Zr25 2.59 11.84 17.96; F110 4.54 11.13 18.10; F111 6.77 11.46 17.12; F114 7.43 9.16 16.44; F116 3.44 12.90 16.38; F119 0.64 11.58 17.37; F124 2.69 10.44 16.34; F127 4.84 9.15 16.23; F128 6.93 7.68 18.40; F133 1.71 13.73 18.08; F141 6.97 10.17 19.49; F142 4.59 8.71 18.88; F143 2.96 12.32 19.76; Si161 3.39 8.56 20.78; Cl162 4.80 7.06 21.04; Cl163 1.99 9.53 19.11; C164 4.04 10.09 21.56; H165 3.26 10.85 21.66; H166 4.40 9.81 22.56; H167 4.88 10.51 21.01; C168 1.88 7.73 21.45; H169 1.56 6.93 20.77; H170 2.13 7.27 22.41; H171 1.05 8.42 21.57", "the path's end": "Zr21 6.09 9.66 17.94; Zr25 2.64 11.97 17.92; F110 4.48 10.84 18.23; F111 6.69 11.46 17.18; F114 7.42 9.22 16.43; F116 3.32 12.82 16.11; F119 0.68 11.63 17.09; F124 2.76 10.36 16.48; F127 4.80 8.93 16.43; F128 6.81 7.65 18.34; F133 1.47 13.71 18.13; F141 7.10 10.05 19.48; F142 4.72 8.62 19.42; F143 3.84 13.21 18.74; Si161 4.55 8.44 21.09; Cl162 6.13 7.25 21.58; Cl163 1.81 10.71 19.76; C164 4.76 10.10 21.83; H165 3.96 10.77 21.52; H166 4.73 10.00 22.91; H167 5.72 10.53 21.55; C168 2.97 7.55 21.31; H169 3.00 6.58 20.82; H170 2.79 7.38 22.38; H171 2.13 8.12 20.92"}, "notes_on_the_results": {"doubts": ["This path leaves the surface 0.33 eV above its lowest form, so its reaction energy, and any rise to its products, overstate what the exchange has to cost."]}, "run_times": ["search for a molecule's low forms with the learned potential OrbMol-v2, 2 runs (11 atoms): 19 s each on 8 vCPUs (AMD EPYC).", "search for the step's paths with the learned potential PET-MAD and D3(BJ) (171 atoms): 6,964 s on 16 vCPUs (AMD EPYC).", "r²SCAN+rVV10 relaxation, with the learned potential PET-MAD choosing the steps, 17 runs (160 to 171 atoms): 53 to 488 s each on 16 vCPUs (AMD EPYC, AMD EPYC 9755, Intel Xeon, Intel Xeon 6975P-C).", "r²SCAN+rVV10 single point, with a search for lower electronic states, 23 runs (160 to 171 atoms): 111 to 752 s each on 16 vCPUs (AMD EPYC, AMD EPYC 9755, Intel Xeon, Intel Xeon 6975P-C, Intel Xeon Platinum 8488C).", "r²SCAN+rVV10 relaxation of a molecule in the DFT code, with the learned potential PET-MAD choosing the steps, 3 runs (11 atoms): 19 to 33 s each on 8 vCPUs (AMD EPYC).", "r²SCAN+rVV10 single point of a molecule in the DFT code, with a search for lower electronic states, 5 runs (11 atoms): 28 to 40 s each on 8 vCPUs (AMD EPYC).", "r²SCAN+rVV10 search for saddles and their ends in the DFT code, with the learned potential PET-MAD choosing the steps, 2 runs (171 atoms): 1,500 to 1,976 s each on 16 vCPUs (AMD EPYC, AMD EPYC 9755).", "rev-vdW-DF2 single point of a molecule in the DFT code, with a search for lower electronic states, 4 runs (11 atoms): 21 to 32 s each on 8 vCPUs (AMD EPYC).", "RPBE single point of a molecule in the DFT code, with a search for lower electronic states, 4 runs (11 atoms): 11 to 16 s each on 8 vCPUs (AMD EPYC).", "HSE06-D3(BJ) single point of a molecule in the DFT code, with a search for lower electronic states, 4 runs (11 atoms): 25 to 34 s each on 8 vCPUs (AMD EPYC).", "ωB97M-V single point of a molecule in the DFT code, with a search for lower electronic states, 2 runs (11 atoms): 68 to 112 s each on 8 vCPUs (AMD EPYC).", "rev-vdW-DF2 single point, with a search for lower electronic states, 2 runs (160 atoms): 52 to 59 s each on 16 vCPUs (AMD EPYC).", "RPBE single point, with a search for lower electronic states, 2 runs (160 atoms): 42 to 49 s each on 16 vCPUs (AMD EPYC).", "HSE06-D3(BJ) single point, with a search for lower electronic states, 2 runs (160 atoms): 22 to 23 s each on one H200.", "ωB97M-V single point, with a search for lower electronic states, 2 runs (160 atoms): 59 to 68 s each on one H200.", "rev-vdW-DF2 single points on 4 structures in the DFT code, with a search for lower electronic states, 2 runs (171 atoms): 374 to 690 s each on 16 vCPUs (AMD EPYC, AMD EPYC 9755).", "RPBE single points on 4 structures in the DFT code, with a search for lower electronic states, 2 runs (171 atoms): 221 to 458 s each on 16 vCPUs (AMD EPYC, AMD EPYC 9755).", "HSE06-D3(BJ) single points on 4 structures in the DFT code, with a search for lower electronic states, 2 runs (171 atoms): 93 to 96 s each on one H100.", "ωB97M-V single points on 4 structures in the DFT code, with a search for lower electronic states (171 atoms): 289 s on one H200.", "r²SCAN+rVV10 force constants by finite differences in the DFT code, 10 runs (160 to 171 atoms): 466 to 3,850 s each on 16 vCPUs (AMD EPYC, AMD EPYC 9755, Intel Xeon).", "r²SCAN+rVV10 force constants by finite differences in the DFT code, 2 runs (11 atoms): 260 to 350 s each on 8 vCPUs (AMD EPYC).", "search for bound states with the learned potential PET-MAD and D3(BJ), 2 runs (171 atoms): 363 to 581 s each on 16 vCPUs (AMD EPYC 9755, Intel Xeon).", "ωB97M-V single points on 4 structures in the DFT code, with a search for lower electronic states (171 atoms): 292 s on one H100.", "search for low forms with the learned potential PET-MAD and D3(BJ) (160 atoms): 1,865 s on 16 vCPUs (Intel Xeon).", "r²SCAN+rVV10 relaxation of a molecule in the DFT code, with the learned potential OrbMol-v2 choosing the steps, 2 runs (11 atoms): 19 to 20 s each on 16 vCPUs (AMD EPYC).", "a run of the DFT code that needed more memory, 2 runs (11 atoms): 52 to 53 s each on 8 vCPUs (AMD EPYC).", "ωB97M-V single point of a molecule in the DFT code, with a search for lower electronic states, 2 runs (11 atoms): 19 to 21 s each on one H200."]}